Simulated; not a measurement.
{"formula": "CrSbO4", "space_group": "Cmmm", "property": "magnetic ordering temperature, exchange couplings and magnons", "method": {"name": "r²SCAN+U (U = 1 eV on Cr) fit to collinear orders' energies, with a classical Monte Carlo", "program": "The DFT code and UppASD 6.0.2", "known_error": "On oxides and fluorides with a U it was mostly too low, and came within a quarter of the measured ordering temperature for 7 of 9 in our first test but only 1 of 11 in a second, where it gave 0.1 to 2 times the measured one, and it was far too high for a ferromagnetic iodide."}, "notes": ["These values belong to the calculated collinear order, which may well not be the real one, and another order would have others.", "The couplings are from the energies of collinear orders, with the relaxed crystal held. 26 runs were made, in cells of up to 24 atoms. The k-meshes have 32 to 72 points.", "The model leaves out anisotropy, which can hold a collinear order against a small gain.", "The Curie–Weiss temperature is much rougher than an ordering temperature, and can have the wrong sign where couplings compete.", "A coupling's neighbours are the number of such pairs that an atom of its first site has, on average.", "With the same couplings, quantum spins S would have mean-field and Curie–Weiss temperatures (S + 1)/S times as large as these classical ones.", "With a U the couplings and magnons may still be too strong. Classical spins order too low, which can hide that in the temperature.", "The values leave out spin–orbit coupling.", "The remaining notes are on the crystal's structure and ground state.", "In our tests on oxides, the gap in r²SCAN with a U missed measured ones by 0.5 eV on average, and was about as often too wide as too narrow.", "r²SCAN+U can choose the wrong magnetic order, or give one to a crystal that really has none."], "caution": "Some of these results are doubtful; see the notes after them.", "values": {"neel_temperature_K": null, "mean_field_temperature_K": null, "curie_weiss_temperature_K": -12, "model_keeps_the_order": false, "magnon_bandwidth_meV": null, "mean_spins_with_what_they_induce_μB": {"Cr": 3.0}, "chief_couplings": [{"pair": "Cr–Cr", "distance_Å": 3.09, "neighbours": 2, "spins": "parallel", "J_meV": 0.67}, {"pair": "Cr–Cr", "distance_Å": 4.58, "neighbours": 4, "spins": "half opposed", "J_meV": 0.12}, {"pair": "Cr–Cr", "distance_Å": 5.53, "neighbours": 8, "spins": "half opposed", "J_meV": -0.3}, {"pair": "Cr–Cr", "distance_Å": 6.18, "neighbours": 2, "spins": "parallel", "J_meV": -0.51}, {"pair": "Cr–Cr", "distance_Å": 6.39, "neighbours": 2, "spins": "opposed", "J_meV": -0.13}, {"pair": "Cr–Cr", "distance_Å": 6.56, "neighbours": 2, "spins": "opposed", "J_meV": -0.47}, {"pair": "Cr–Cr", "distance_Å": 7.1, "neighbours": 4, "spins": "opposed", "J_meV": -0.06}]}, "structure": {"cell": {"a": 6.391, "b": 6.563, "c": 3.09}, "sites": [["Cr", "2a", 0, 0, 0], ["Sb", "2c", 0.5, 0, 0.5], ["O", "4h", 0.1948, 0, 0.5], ["O", "4i", 0, 0.3049, 0]], "relaxed_in": "r²SCAN+U (U = 1 eV on Cr)", "starting_structure": "a calculated one from the Materials Project"}, "ground_state": {"method": "r²SCAN+U", "program": "dft", "energy_above_hull_meV_per_atom": 10, "magnetic_order": "antiferromagnetic"}, "notes_on_the_results": {"notes": ["They are fitted to E = −Σ J e·e over pairs of unit vectors, so a positive J favours parallel spins. There are 7 couplings, out to 7.1 Å, which take in those of longer bonds. The fit misses the energies by 0.05 meV per spin, where those energies span 4.0 meV per spin. So large a misfit could hide weak couplings that matter, so the results are rough.", "All of one atom's couplings add up to: Cr +1.77 meV. In such a sum each counts as positive where it favours this order. In the model, parallel spins lie 2.4 meV per spin above this order, with the structure held.", "Cooled in UppASD, the model ends in a spiral or canted state, 0.38 meV per spin below this order. That gain is 29.8% of the cooled state's energy. In that state the Cr–Cr pairs at 5.53 Å that are opposed in this order have a mean cosine of −0.28, and the Cr–Cr pairs at 6.18 Å that are parallel in this order have a mean cosine of −0.71.", "In a classical Monte Carlo (UppASD) the cooled state orders at 5.6 K, against 9.7 K in mean field. Since that state isn't the collinear order that was calculated, neither of its temperatures is given as a value.", "The remaining notes are on the crystal's structure and ground state.", "The crystal lies 10 meV per atom above another structure of this formula, one built by analogy with a form of VSbO₄, in space group I4_1md."]}, "run_times": {"this_property": ["r²SCAN+U single point, 26 runs (spin-polarised): from 8 s (12 atoms, 72 k-points) to 17 s (24 atoms, 36 k-points) on 4 vCPUs (AMD EPYC), summing to 5.7 min.", "UppASD, classical Heisenberg Monte Carlo temperature scan with the model's ground state (2 spins and 24 couplings per cell, supercells of some thousands of spins): 52 s on 16 vCPUs (AMD EPYC).", "Together these used 37 vCPU-minutes."]}}